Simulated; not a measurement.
{"formula": "BeF2", "space_group": "P4_12_12", "property": "electric field gradients and quadrupole couplings", "method": {"name": "r²SCAN", "program": "dft", "known_error": "In our tests on 74 crystals, 83 quadrupole couplings of various elements lay typically 10% from the measured ones, and within 25% four times in five, though small ones can be far off."}, "notes": ["The gradients are for atoms at rest. Vzz is the tensor's principal value of largest size. A coupling is the size of eQVzz/h, for the isotope's tabulated quadrupole moment Q (Stone, IAEA, INDC(NDS)-0833, 2021).", "The remaining notes are on the crystal's structure and ground state.", "The gap of a halide in r²SCAN is typically 25 to 35% too narrow, by our tests."], "caution": "Some of these results are doubtful; see the notes after them.", "values": {"sites": {"Be": {"Vzz_1e21_V_per_m2": 0.027, "asymmetry": 0.95, "Vzz_axis": "at 37° to its shortest bond (to F)", "isotope": "9Be", "quadrupole_coupling_size_MHz": 0.035, "highest_NQR_line_MHz": 0.02}, "F": {"Vzz_1e21_V_per_m2": 9.88, "asymmetry": 0.23}}}, "structure": {"cell": {"a": 4.695, "c": 6.354}, "sites": [["Be", "4a", 0.1845, 0.1845, 0], ["F", "8b", 0.132, 0.7669, 0.4431]], "relaxed_in": "r²SCAN", "starting_structure": "a calculated one from the Materials Cloud three-dimensional crystals database, as copied in the data set Massive Atomic Diversity"}, "ground_state": {"method": "r²SCAN", "program": "dft", "energy_above_hull_meV_per_atom": 6, "magnetic_order": "none"}, "notes_on_the_results": {"notes": ["Where the asymmetry is near 1, Vzz's sign and axis say little.", "The remaining notes are on the crystal's structure and ground state.", "The crystal lies 6 meV per atom above another structure of this formula, a measured one (COD 4324085) in space group P3_121."]}, "run_times": {"this_property": ["r²SCAN single point with electric field gradients (12 atoms, 256 k-points): 7 s on 4 vCPUs (AMD EPYC)."]}}